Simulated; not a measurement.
{"formula": "Ag6AlF12", "space_group": "R-3", "property": "dielectric response", "method": {"name": "PBEsol+U (U = 5 eV on Ag) perturbation theory, at 0 K", "program": "dft", "known_error": "In our tests of PBEsol on magnetic insulators, nearly all with a U, the electronic permittivity was typically 17% above the measured one (17 crystals, whose mean errors ran from 5 to 40%), and the static one typically 15% off, mostly too high, and at worst by about 43% (19, many measured at room temperature), but no tested crystal had a moment on a 4d or 5d metal."}, "notes": ["HSE06, or a U, can also open a gap in a crystal that is really a metal, and an insulator's response then doesn't apply to it.", "The remaining notes are on the crystal's structure and ground state.", "Without a U, r²SCAN can turn an insulating oxide or halide with moments into a metal.", "r²SCAN can give a metal moments that are too large, or that the real one lacks, and can choose the wrong order."], "caution": "Some of these results are doubtful; see the notes after them.", "structure": {"cell": {"a": 9.65, "c": 9.801}, "sites": [["Ag", "18f", 0.0482, 0.2598, 0.6595], ["Al", "3a", 0, 0, 0], ["F", "18f", 0.0328, 0.2224, 0.3948], ["F", "18f", 0.0678, 0.1792, 0.8971]], "relaxed_in": "r²SCAN", "starting_structure": "a calculated one from the Alexandria database"}, "values": {"static_permittivity": null, "electronic_permittivity": null, "ionic_permittivity": null, "refractive_index": null, "principal_refractive_indices": null, "birefringence": null, "reflectance_below_the_gap": null, "electronic_polarisability_Å3_per_formula_unit": null, "static_permittivity_tensor": null, "electronic_permittivity_tensor": null, "born_charges_e": null, "infrared_active_frequencies_cm-1": null, "permittivity_that_each_adds": null, "other_optical_frequencies_cm-1": null, "highest_polar_longitudinal_frequency_cm-1": null}, "ground_state": {"method": "r²SCAN", "program": "dft", "energy_above_hull_meV_per_atom": 10, "magnetic_order": "ferromagnetic", "kind_of_order_is_decided_in_this_method": false}, "notes_on_the_results": {"notes": ["No permittivity is given. In r²SCAN the gap is under 0.3 eV, so the crystal was relaxed again in PBEsol+U, with a U of 5 eV on Ag. These results are for that crystal, and the structure that is given is the one from which it began. The new cell is 0.7% larger. In PBEsol+U the crystal has no gap, so it screens a steady field completely.", "The crystal has no gap in r²SCAN, and a separate run found one of 0.06 eV in HSE06.", "The remaining notes are on the crystal's structure and ground state.", "The magnetic order is undecided, since the lowest states are too close to rank with confidence."]}, "run_times": {"this_property": ["PBEsol+U single point, 4 runs (19 atoms, spin-polarised): from 13 s (3×3×3 k-mesh, light settings) to 19 s (54 k-points) on 4 vCPUs (Intel Xeon), summing to 64 s.", "PBEsol+U search for the lowest filling of the orbitals, 2 runs (19 atoms, 3×3×3 k-mesh, spin-polarised, light settings): 16 s to 2.1 min each on 4 vCPUs (Intel Xeon).", "PBEsol+U relaxation, 2 runs (19 atoms, spin-polarised): 23 s (325 k-points, 2 steps) and 33 s (160 k-points, 7 steps) on 16 vCPUs (Intel Xeon).", "PBEsol+U single point with band energies, 4 runs (19 atoms, 325 k-points, spin-polarised): from 18 s (bands at 23 k-points) to 44 s (bands at 156 k-points) on 16 vCPUs (Intel Xeon), summing to 1.8 min.", "Together these used 58 vCPU-minutes."]}}